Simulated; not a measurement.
{"formula": "Y2Ni4CuAs3", "space_group": "P-4m2", "property": "optical response and colour of a metal", "method": {"name": "r²SCAN", "program": "dft", "known_error": "In our tests on 21 metals, its reflectance near 633 nm missed the measured one by 4 percentage points in the median, but by 19 to 28 in copper, TiN and AuAl₂, and in an earlier test by 38 in VN."}, "notes": ["The spectrum is that of independent particles, without local fields or spin–orbit coupling. The free electrons' damping isn't calculated, but taken as 0.1 eV. The transitions between bands are smeared by 0.1 eV, and their lifetimes, which would smooth peaks and dips, are left out.", "A reflectance is a flat surface's at normal incidence, and the colour is that of its mirror reflection in daylight. They and ε are means over polarisations. The film is free-standing and has that mean ε, and the sunlight is AM1.5G. The sphere is far smaller than the wavelength, and a value for a range is a mean over photon energy.", "The lowest plasmon is taken as the first energy at which ε₁ rises through zero with an ε₂ under 2, or under 5 if that zero is sharp. The strongest peak of energy loss can lie far higher. Over 8 eV ε₁ often grazes zero, so the plasmon can be many eV wide, and another zero could have counted. Its energy hasn't been tested against measurement."], "structure": {"cell": {"a": 4.02, "c": 9.506}, "sites": [["Y", "2g", 0, 0.5, 0.249], ["Ni", "1a", 0, 0, 0], ["Ni", "1b", 0.5, 0.5, 0], ["Ni", "2g", 0, 0.5, 0.6252], ["Cu", "1c", 0.5, 0.5, 0.5], ["As", "1d", 0, 0, 0.5], ["As", "2g", 0, 0.5, 0.8657]], "relaxed_in": "r²SCAN", "starting_structure": "a calculated one from the Alexandria database"}, "values": {"unscreened_plasma_energy_of_free_electrons_eV": 3.64, "least_unscreened_plasma_energy_over_polarisations_eV": 2.55, "polarisation_of_plasmon_and_onset": "across c", "lowest_plasmon_eV": 16.86, "interband_onset_eV": null, "reflectance_percent": {"450 nm": 43, "550 nm": 43, "633 nm": 47, "650 nm": 50}, "permittivity_at_633_nm": {"ε1": -0.44, "ε2": 12}, "interband_ε2": {"0.5 eV": 71, "0.75 eV": 39, "1 eV": 26, "1.25 eV": 22, "1.5 eV": 19, "2 eV": 12, "3 eV": 10, "5 eV": 8.2}, "plasmonic_quality_−ε1/ε2_at_633_nm": 0.04, "colour_CIELAB": {"L*": 72, "a*": 2, "b*": 1, "C*": 2}, "sunlight_absorbed_by_an_opaque_piece_percent": 47, "daylight_through_a_10_nm_film_percent": 35, "width_of_hyperbolic_range_eV": 0.0, "absorption_of_a_small_sphere_in_water_um2_per_um3": {"400 to 700 nm": 19, "700 to 1350 nm": 6.9}, "mean_interband_ε2_from_800_to_2500_nm": 32}, "ground_state": {"method": "r²SCAN", "program": "dft", "energy_above_hull_meV_per_atom": 34, "magnetic_order": "none"}, "notes_on_the_results": {"notes": ["The free electrons' plasma energy is 3.64 eV (4.1 across c and 2.6 along c). The plasmon is given for light polarised across c, where the crystal conducts best. That polarisation's ε₁ first rises through zero at 1.21 eV, but with an ε₂ of 18 that is too damped to count as a plasmon. The lowest zero that is sharp, or has little loss, is the plasmon at 16.86 eV.", "Up to 8 eV, the mean ε₂ of the transitions between bands has local peaks of 9.4 at 4.6 eV and 9.3 at 7.0 eV. For light polarised across c, the ε₂ of the transitions between bands is already over 1 at 0.3 eV, the lowest energy that is looked at, so no onset is given. A clear window, in which it stays under 1 just above the plasmon, is looked for only where the plasmon lies under 5 eV.", "At 633 nm, by axis, ε is 1.4 + 13i across c and −4.1 + 11i along c. Depending on the polarisation, it reflects 45% across c and 53% along c, a contrast of 8 points.", "The absorption of a small sphere of it in water has no strong, clear peak between 0.5 and 5 eV, but rises to 51 μm² per μm³ by 5 eV. The sphere's plasmon needs ε₁ near −3.5 and a small ε₂.", "From 1.50 eV to 2.52 eV, ε₁ is negative for one polarisation and positive for another, and that is the widest of several such stretches. But to count as hyperbolic it has to be larger in size than ε₂ in both, and no such range is 0.05 eV wide. Within that stretch it comes nearest at 2.06 eV, where ε is 2.2 + 13i across c and −1.8 + 10i along c."]}, "run_times": {"this_property": ["r²SCAN single point with independent-particle optics (10 atoms, 384 k-points, 192-point k-mesh for the optics, 159 bands, k·p interpolation between the k-points): 2.1 min on 4 vCPUs (AMD EPYC)."]}}